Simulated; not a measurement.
{"formula": "CH3NH3SnI3", "space_group": "Pm", "property": "orbital make-up of the electronic states", "method": {"name": "r²SCAN+rVV10, with Löwdin's projections of the states", "program": "our DFT code", "known_error": "In our tests on 61 crystals, our DFT code and VASP agreed within 0.05 eV on a centre and 1 point on a share nine times in ten, but another choice of orbitals often changes a share by 10 to 60% of itself, and typically moves a centre by 0.1 eV, or by 0.3 for an early metal's d and 0.7 for a metal's p."}, "notes": ["Our DFT code projects the states on free atoms' orbitals, made orthogonal by Löwdin's method, and our own script averages over energy, so counts and shares are approximate.", "A shell's centre is the mean energy of the middle 80% of its filled states, over all its element's atoms, and its marks are the means around their 10% and 90% points. Its count includes its share of the bonds, so a formally empty shell has one too.", "Energies are from the valence-band top, and states are counted down to −12 eV, or −17 for Sn 5s. A shell may have gaps between its marks, so its centre is a mean and needn't be a level. Weight in a distant band can pull a mark far out, and the centre too.", "The shares of the highest filled and the lowest empty state are means over any states that are degenerate with them. Those within 0.3 eV can differ, since a flatter band nearby can outweigh that state.", "The rest of the states lies in shells that aren't named, such as most elements' outer s, or in no orbital, as between the atoms.", "These states are calculated without spin–orbit coupling, which would split I 5p and Sn 5p, and could mix or swap the make-up of the band edges.", "The remaining notes are on the crystal's structure and ground state.", "Another structure of this formula may hold other molecules, as an isomer does, and then isn't a form of the same compound.", "The ground state's two gaps alone don't show whether spin–orbit coupling has inverted the bands.", "With spin–orbit coupling a gap in r²SCAN+rVV10 is usually too narrow, unless the bands are inverted, so it needn't be nearer the real one than the gap without."], "caution": "Some of these results are doubtful; see the notes after them.", "structure": {"cell": {"a": 6.243, "b": 6.178, "c": 6.251, "beta": 93.44}, "sites": [["N", "1a", 0, 0, 0], ["H", "1a", 0.1607, 0, 1.0434], ["H", "1a", 0.6985, 0, 0.1332], ["H", "2c", 0.9703, 0.1347, 0.9055], ["H", "2c", 0.9039, 0.1447, 0.2841], ["Sn", "1b", 0.4181, 0.5, 0.6261], ["C", "1a", 0.8665, 0, 0.19], ["I", "1a", 0.4337, 0, 0.6406], ["I", "1b", 0.3799, 0.5, 0.152], ["I", "1b", 0.9073, 0.5, 0.6695]], "relaxed_in": "r²SCAN+rVV10", "starting_structure": "a calculated one from the Alexandria database"}, "values": {"filled_shells": {"N 2p": {"electrons_per_atom": 3.6, "centre_eV": -10.38, "lower_mark_eV": -11.0, "upper_mark_eV": -8.0}, "H 1s": {"electrons_per_atom": 0.5, "centre_eV": -8.23, "lower_mark_eV": -11.0, "upper_mark_eV": -6.6}, "Sn 5s": {"electrons_per_atom": 1.9, "centre_eV": -6.59, "lower_mark_eV": -9.9, "upper_mark_eV": -1.5}, "Sn 5p": {"electrons_per_atom": 1.5, "centre_eV": -3.97, "lower_mark_eV": -4.9, "upper_mark_eV": -1.9}, "C 2p": {"electrons_per_atom": 3.1, "centre_eV": -7.3, "lower_mark_eV": -10.1, "upper_mark_eV": -6.6}, "I 5p": {"electrons_per_atom": 5.4, "centre_eV": -2.95, "lower_mark_eV": -4.7, "upper_mark_eV": -2.0}}, "shares_within_0.3_eV_of_the_valence_band_top_percent": {"I 5p": 61, "Sn 5s": 38, "the rest": 1}, "shares_within_0.3_eV_of_the_conduction_band_bottom_percent": {"Sn 5p": 79, "I 5p": 7, "Sn 5s": 1, "the rest": 13}, "shares_of_the_highest_filled_state_percent": {"I 5p": 61, "Sn 5s": 38, "the rest": 1}, "shares_of_the_lowest_empty_state_percent": {"Sn 5p": 84, "I 5p": 2, "the rest": 14}}, "ground_state": {"method": "r²SCAN+rVV10", "program": "our DFT code", "energy_above_hull_meV_per_atom": 41, "magnetic_order": "none"}, "notes_on_the_results": {"notes": ["What a shell has below the lowest energy that is counted, as in the 2s bands of N, O and F, is left out, so its count can be short. That limit may run through a band here, so the marks and centres of N 2p, H 1s and C 2p may depend on it.", "At the valence-band top the band is so light that few k-points lie near it, so the shares within 0.3 eV of it may be off by 10 points.", "The remaining notes are on the crystal's structure and ground state.", "The crystal's relaxation moved far from the starting structure.", "The crystal's strongest bonds, judged by their lengths, formed layers before its relaxation, and now form a three-dimensional network.", "Another structure of this formula, one from the Materials Project in space group Pnma, lies 5 meV per atom below the crystal.", "At its size, the gap in r²SCAN+rVV10 is typically 20 to 40% too narrow, by our tests, and can be under half the real one."]}, "run_times": {"this_property": ["Our DFT code, r²SCAN+rVV10 single point with density of states (12 atoms, 5×5×5 k-mesh, 9×9×9 k-mesh for the density of states): 56 s on 16 vCPUs (Intel Xeon)."]}}